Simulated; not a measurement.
{"formula": "Sc3Pd4Si4", "space_group": "Immm", "property": "Bader charges", "method": {"name": "r²SCAN, with Bader's analysis of the density", "program": "our DFT code", "known_error": "In our tests on over 100 crystals, our DFT code's and VASP's mean charges of an element differed by 0.01 e in the median, and by about 0.3 e at most, in perchlorates, where our DFT code's match a calculation with all the electrons."}, "notes": ["Sites are numbered by element in the order of the structure's list, and are given only where an element's atoms differ by 0.05 e or more.", "A Bader charge is not an oxidation state: in a salt it's usually smaller, and in an alloy it also counts how the atoms share the space.", "Our own script averages the atoms' charges, and gives any maximum of the density on a bond between two like atoms of a non-metal or metalloid to those atoms.", "Electrons between the atoms, as in an electride, count as an atom's unless the density has a maximum there."], "structure": {"cell": {"a": 3.96, "b": 6.855, "c": 13.101}, "sites": [["Sc", "2a", 0, 0, 0], ["Sc", "4j", 0.5, 0, 0.3783], ["Pd", "8l", 0, 0.2986, 0.3264], ["Si", "4h", 0, 0.1804, 0.5], ["Si", "4i", 0, 0, 0.2208]], "relaxed_in": "r²SCAN", "starting_structure": "a calculated one from the Alexandria database"}, "values": {"mean_charges_e": {"Sc": 1.61, "Pd": -0.94, "Si": -0.27}, "charges_of_unlike_sites_e": {"Si1": -0.74, "Si2": 0.2}, "mean_basin_volumes_Å3": {"Sc": 11.0, "Pd": 19.2, "Si": 17.0}}, "ground_state": {"method": "r²SCAN", "program": "our DFT code", "energy_above_hull_meV_per_atom": 6, "magnetic_order": "none"}, "run_times": {"this_property": ["Our DFT code, r²SCAN single point with Bader charges (11 atoms, 540 k-points): 36 s on 4 vCPUs (AMD EPYC)."]}}